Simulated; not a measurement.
{"formula": "La3AuTe2", "space_group": "C2/m", "property": "band gap", "method": {"name": "HSE06, without phonons or spin–orbit coupling", "program": "dft", "known_error": "In our tests HSE06 closed several narrow gaps, of up to 0.3 eV, and an optical one of 0.75 eV. A zero can also be false where the real crystal has a lower symmetry."}, "notes": ["The calculation keeps the crystal's symmetry, so it could miss a gap that needs orbitals or charges to order, or atoms to pair."], "structure": {"cell": {"a": 7.737, "b": 13.385, "c": 7.985, "beta": 108.92}, "sites": [["La", "4i", 0.2686, 0, 0.7672], ["La", "8j", 0.2467, 0.3274, 0.7619], ["Au", "4g", 0, 0.3312, 0], ["Te", "2a", 0, 0, 0], ["Te", "2d", 0, 0.5, 0.5], ["Te", "4h", 0, 0.1589, 0.5]], "relaxed_in": "r²SCAN+rVV10", "starting_structure": "a calculated one from the Alexandria database"}, "values": {"band_gap_eV": 0.0, "band_gap_with_spin_orbit_eV": null}, "ground_state": {"method": "r²SCAN+rVV10", "program": "dft", "energy_above_hull_meV_per_atom": 43, "band_gap_eV": 0.0, "band_gap_with_spin_orbit_eV": 0.0, "magnetic_order": "none"}, "notes_on_the_results": {"notes": ["HSE06 with spin–orbit coupling wasn't run, since so plain a metal would have no gap with it either."]}, "run_times": {"this_property": ["HSE06 single point with band energies (12 atoms, 36 k-points, bands at 14 k-points): 87 s on 16 vCPUs (Intel Xeon)."]}}